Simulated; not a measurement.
{"title": "Os dissolved in HfN", "series": ["Guests in HfN, between the sites", "Guests in HfN, on the Hf site", "Guests in HfN, on the N site", "Os in conducting nitrides, between the sites", "Os in conducting nitrides, on a metal's site", "Os in conducting nitrides, on a non-metal's site"], "method": "Plane-wave PAW DFT in our DFT code, in a neutral periodic cell of the ideal crystal, of fixed size, at 0 K, with no zero-point energy or spin–orbit coupling. The learned potential PET-OMat-S 1.0 proposed starting structures, and gives none of the values. r²SCAN relaxed them with quicker settings: a 2×2×2 k-mesh, a smearing of 0.2 eV, coarser grids, larger cores for a host's late metals, and plane waves that fade out around 390 eV. r²SCAN's energies are single points at those structures, on a 6×6×6 mesh (interpolated from a coarser one) with that cutoff at 570 eV and a search for lower electronic and magnetic states, and are extrapolated from a smearing of 0.1 eV to none. PBEsol, RPBE and optB86b-vdW gave single points on the coarse mesh, with spin only where r²SCAN has moments and with those structures stretched to each one's own lattice, and take r²SCAN's correction for the mesh.", "definitions": "A solution energy is that of putting one guest atom in the crystal, and is positive where that costs energy. The guest comes from hexagonal close-packed Os. A removed host atom goes to a reservoir at either of two limits. Each is where the host meets that pure element (hexagonal close-packed Hf; N₂ gas) or, if that comes first, where the other element's vacancies cost nothing. Each method has its own limits, which are named as in r²SCAN. These are outer bounds, which ignore antisites, the host's other compounds and any that the guest would form. A relaxation volume is by how much the defect would swell a free crystal, from the cell's pressure. The strain energy is roughly what that swelling would take off the solution energy, and hasn't been taken off. A route's highest saddle includes the making of any vacancy, and so is its activation energy in equilibrium, along its easiest direction. Routes and sites that aren't listed aren't compared, and may be lower.", "known_errors": "These solution energies haven't been checked against measurements. Interstitials' barriers in compounds haven't been checked against measurements. In compounds, activation energies were on average 51% off the measured ones, and 9 of 10 were too high. That misses our mark for the values. In tests, a final mesh 1.6 times as dense moved 9 solution energies by 0.03 eV on average (0.9% of their size, and 0.06 eV at most). Cells of twice the size moved 15 solution energies by 0.05 eV on average (1.4% of their size, and 0.19 eV at most). VASP in our DFT code's place moved 9 solution energies by 0.01 eV on average (0.3% of their size, and 0.03 eV at most).", "host": {"name": "HfN", "structure": "rock salt", "space_group": "Fm-3m (225)", "r²SCAN lattice constants, Å": [4.526, 4.526, 4.526], "r²SCAN bulk modulus, GPa": 282, "supercell": "128 sites, at least 12.8 Å from their images", "formation energy, eV per atom": {"r²SCAN": -1.88, "PBEsol": -1.88, "RPBE": -1.46, "optB86b-vdW": -1.88}, "r²SCAN mean Bader charges, e": {"Hf": 2.02, "N": -2.02}, "r²SCAN chemical potentials, in eV from the pure elements'": {"Hf-rich (where N vacancies cost nothing)": {"Hf": -0.43, "N": -3.33}, "N-rich (where Hf vacancies cost nothing)": {"Hf": -1.31, "N": -2.44}}}, "sites": {"on the Hf site": {"solution energy, eV": {"against pure Hf": {"r²SCAN": 5.43, "PBEsol": 6.07, "RPBE": 5.15, "optB86b-vdW": 5.76}, "Hf-rich (where N vacancies cost nothing)": {"r²SCAN": 5.0, "PBEsol": 5.72, "RPBE": 4.78, "optB86b-vdW": 5.44}, "N-rich (where Hf vacancies cost nothing)": {"r²SCAN": 4.12, "PBEsol": 3.82, "RPBE": 4.02, "optB86b-vdW": 3.78}}, "agreement": "r²SCAN, PBEsol, RPBE and optB86b-vdW put its value against pure Hf from 5.15 to 6.07 eV, a spread of 17% of r²SCAN's value.", "in r²SCAN": {"guest's nearest atoms' distances, Å": {"N": [2.01, 2.04, 2.56, 2.59], "Hf": [2.52]}, "guest's Bader charge, e": -0.15, "guest's Bader volume, Å³": 17.2, "guest's moment, μB": 0.0, "relaxation volume, Å³": 5.4, "those distances in the perfect crystal, Å": {"N": [2.26, 2.26, 2.26, 2.26, 2.26, 2.26]}, "guest's distance from the site, Å": 0.78, "largest move of a host atom, Å": 0.24, "strain energy of the fixed cell, eV": 0.02, "atoms around the guest (x y z from it, Å)": "N -1.92 -0.58 -0.01; N 0.65 1.94 -0.01; Hf -1.76 1.81 -0.01; N 0.65 -0.58 2.41; N 0.64 -0.59 -2.44; Hf -1.63 -0.50 2.20; Hf -1.62 -0.50 -2.22; Hf 0.55 1.67 2.20; Hf 0.55 1.67 -2.22; N 0.63 -2.93 -0.01; N 2.96 -0.56 -0.01; Hf -1.62 -2.76 -0.01; Hf 2.83 1.68 -0.01; N -1.73 1.78 2.28; N -1.73 1.78 -2.30"}}, "on the N site": {"solution energy, eV": {"against pure N": {"r²SCAN": 8.38, "PBEsol": 8.77, "RPBE": 7.47, "optB86b-vdW": 8.46}, "Hf-rich (where N vacancies cost nothing)": {"r²SCAN": 5.05, "PBEsol": 5.36, "RPBE": 4.92, "optB86b-vdW": 5.02}, "N-rich (where Hf vacancies cost nothing)": {"r²SCAN": 5.94, "PBEsol": 7.26, "RPBE": 5.69, "optB86b-vdW": 6.68}}, "agreement": "r²SCAN, PBEsol, RPBE and optB86b-vdW put its value against pure N from 7.47 to 8.77 eV, a spread of 16% of r²SCAN's value.", "in r²SCAN": {"guest's nearest atoms' distances, Å": {"Hf": [2.43, 2.43, 2.43, 2.43, 2.43, 2.43]}, "guest's Bader charge, e": -2.13, "guest's Bader volume, Å³": 21.0, "guest's moment, μB": 0.0, "relaxation volume, Å³": 18.2, "those distances in the perfect crystal, Å": {"Hf": [2.26, 2.26, 2.26, 2.26, 2.26, 2.26]}, "guest's distance from the site, Å": 0.0, "largest move of a host atom, Å": 0.17, "strain energy of the fixed cell, eV": 0.2, "atoms around the guest (x y z from it, Å)": "Hf 0.00 -2.43 0.00; Hf 0.00 0.00 2.43; Hf 2.43 0.00 0.00; Hf 0.00 2.43 0.00; Hf 0.00 0.00 -2.43; Hf -2.43 0.00 0.00; N 0.00 -2.31 -2.31; N -2.31 0.00 -2.31; N -2.31 -2.31 0.00; N 2.31 0.00 2.31; N 2.31 2.31 0.00; N 0.00 2.31 2.31; N 2.31 -2.31 0.00; N 2.31 0.00 -2.31; N 0.00 2.31 -2.31; N -2.31 0.00 2.31; N -2.31 2.31 0.00; N 0.00 -2.31 2.31"}}, "added, as an interstitial": {"solution energy, eV": {"r²SCAN": 10.32, "PBEsol": 10.88, "RPBE": 9.83, "optB86b-vdW": 10.47}, "agreement": "r²SCAN, PBEsol, RPBE and optB86b-vdW put it from 9.83 to 10.88 eV, a spread of 10% of r²SCAN's value.", "in r²SCAN": {"form": "The guest is on a site of N, 0.14 Å from its centre. An atom of N lies off the sites, 1.95 Å from the guest.", "guest's nearest atoms' distances, Å": {"N": [1.95], "Hf": [2.38, 2.38, 2.38]}, "guest's Bader charge, e": -1.58, "guest's Bader volume, Å³": 19.5, "guest's moment, μB": 0.0, "relaxation volume, Å³": 28.7, "atoms around the guest (x y z from it, Å)": "N 1.13 1.12 1.12; Hf 0.08 0.08 -2.38; Hf -2.38 0.08 0.08; Hf 0.08 -2.38 0.08; Hf 0.06 2.54 0.06; Hf 0.06 0.06 2.54; Hf 2.54 0.06 0.06; N -2.27 0.09 -2.27; N 0.09 -2.27 -2.27; N -2.27 -2.27 0.09; N 2.40 -2.23 0.08; N -2.23 2.40 0.08; N 0.08 -2.23 2.40; N 2.40 0.08 -2.23; N 0.08 2.40 -2.23; N -2.23 0.08 2.40", "strain energy of the fixed cell, eV": 0.49}}}, "compared": {"Hf-rich (where N vacancies cost nothing)": {"lowest of these sites": {"r²SCAN": "Hf site", "PBEsol": "N site", "RPBE": "Hf site", "optB86b-vdW": "N site"}, "each route's highest saddle over the guest on its lowest site, or in a pair with a vacancy where that lies lower, eV": {"as an interstitial": {"r²SCAN": 6.04, "PBEsol": 6.09, "RPBE": 5.68, "optB86b-vdW": 6.08}, "by Hf vacancies": {"r²SCAN": 3.52, "PBEsol": 4.96, "RPBE": 3.14, "optB86b-vdW": 4.73}, "by N vacancies": {"r²SCAN": 3.21, "PBEsol": 3.22, "RPBE": 2.97, "optB86b-vdW": 3.22}}, "such a pair's depth under the lowest site, with its vacancy paid for and with no clusters, eV": {"on N sites": {"r²SCAN": 0.03, "PBEsol": 0.06, "RPBE": -0.06, "optB86b-vdW": 0.05}}, "lowest of these routes": {"r²SCAN": "by N vacancies", "PBEsol": "by N vacancies", "RPBE": "by N vacancies", "optB86b-vdW": "by N vacancies"}}, "N-rich (where Hf vacancies cost nothing)": {"lowest of these sites": {"r²SCAN": "Hf site", "PBEsol": "Hf site", "RPBE": "Hf site", "optB86b-vdW": "Hf site"}, "each route's highest saddle over the guest on its lowest site, or in a pair with a vacancy where that lies lower, eV": {"as an interstitial": {"r²SCAN": 6.89, "PBEsol": 8.07, "RPBE": 6.45, "optB86b-vdW": 7.56}, "by Hf vacancies": {"r²SCAN": 2.6, "PBEsol": 3.15, "RPBE": 2.37, "optB86b-vdW": 2.89}, "by N vacancies": {"r²SCAN": 5.82, "PBEsol": 8.99, "RPBE": 5.27, "optB86b-vdW": 8.03}}, "such a pair's depth under the lowest site, with its vacancy paid for and with no clusters, eV": {"on Hf sites": {"r²SCAN": -0.02, "PBEsol": 0.49, "RPBE": -0.1, "optB86b-vdW": 0.3}}, "lowest of these routes": {"r²SCAN": "by Hf vacancies", "PBEsol": "by Hf vacancies", "RPBE": "by Hf vacancies", "optB86b-vdW": "by Hf vacancies"}}}, "run_times": ["r²SCAN relaxation of the perfect supercell, in our DFT code (128 atoms): 129 s on 16 vCPUs (AMD EPYC).", "r²SCAN single points at the full cutoff, on the fine mesh with a search for lower electronic states, and on the coarse mesh, in our DFT code, 7 runs (128 to 129 atoms): 58 to 74 s each on one H100.", "single points in PBEsol, RPBE, optB86b-vdW, in our DFT code (128 atoms): 234 s on 8 vCPUs (AMD EPYC).", "relaxations of a reference crystal or molecule in each functional, in our DFT code, 8 runs (2 atoms): 7 to 40 s each on 8 vCPUs (AMD EPYC, Intel Xeon).", "a search for single sites' forms with the learned potential PET-OMat-S 1.0, which only proposes structures, 2 runs (128 atoms): 69 to 133 s each on 4 vCPUs (AMD EPYC).", "r²SCAN relaxations of one site, in our DFT code, 2 runs (128 atoms): 509 to 1,044 s each on 8 vCPUs (AMD EPYC 9755, Intel Xeon 6975P-C).", "single points in PBEsol, RPBE, optB86b-vdW, in our DFT code, 3 runs (128 to 129 atoms): 16 to 40 s each on one H100.", "a search for forms and paths with the learned potential PET-OMat-S 1.0, which only proposes structures (129 atoms): 1,204 s on 8 vCPUs (AMD EPYC).", "a stretch of the search for the lowest path, which is many r²SCAN relaxations and elastic bands, in our DFT code (129 atoms): 270 s on one H100."]}